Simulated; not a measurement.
{"material": "amorphous Hf₀.₆La₀.₄O₁.₈ on Ge", "family": "amorphous insulators on silicon, germanium and other cubic channels", "design": {"channel": "Ge", "host": "Hf", "guest": "La", "share": 0.4, "nitrogen": 0}, "what": "one cell of amorphous Hf₀.₆La₀.₄O₁.₈", "formula": "Hf21La14O63", "method": "Quenched from the melt with the learned potential PET-MAD, which also gave the vibrations, and relaxed with its cell in r²SCAN (our DFT code). The gap with vibrations is from one snapshot, so its difference from the gap at rest is noisy. A gap is at Γ. It passes over one filled level for every 20 anions, and up to as many empty ones that are spread over fewer than ten atoms. The optical permittivity is from r²SCAN in VASP.", "check_against_measurements": {"summary": "This method failed its check, against internal photoemission from one group on 12 channels and photoemission from seven groups on silicon. Between channels, a change in the insulator's conduction edge over the channel's valence edge was 0.68 eV off (root mean square), where 0.5 was allowed and predicting no change gives 0.70. A change of insulator was 0.69 eV off for electrons, against 0.64, and 0.87 for holes, against 0.92. Without silica, both were about twice as far off as predicting no change. Against internal photoemission, the conduction edges of insulators other than silica lay 0.5 eV too low on silicon, on average, and 0.5 eV too high on germanium. Barriers for holes were 0.7 eV too high on average, and Al₂O₃'s and HfO₂'s on silicon 0.9 to 2.3 eV too high. Nine of the alloy channels weren't compared, SiGe among them. The channel's gap, which the barrier for electrons subtracts, is unchecked, as are the density, the permittivity and the bonds.", "properties": {}}, "caveats": ["By our own rule, a cell is partly crystallised if its cations' strongest Bragg peak is over half a perfect crystal's. Glassy ones have 0.15 to 0.4 of it, and some lie between.", "The hybrid's gaps of these glasses can miss those of real films by about 2 eV either way. Silica's is 9.9 eV against a measured 8.9 (Afanas'ev and Stesmans, 2000)."], "quench_ps": 13.8, "partly_crystallised": false, "density_g_cm3": 7.739, "optical_permittivity_zz": 4.068, "gap_ev": {"r2scan": 4.394, "hse06": 5.47, "dielectric_dependent_pbe0": 6.183, "dielectric_dependent_pbe0_with_vibrations": 6.016}, "cations": {"Hf": {"anions_around": 6.19, "median_bond_angstrom": 2.093}, "La": {"anions_around": 7.286, "median_bond_angstrom": 2.478}}, "largest_force_left_ev_angstrom": 0.051, "structure_from_learned_potential": {"lattice_angstrom": [[11.287, 0.0, 0.0], [0.0, 11.287, 0.0], [0.0, 0.0, 11.287]], "sites_fractional": [["O", 0.9095, 0.6051, 0.0232], ["O", 0.8384, 0.04, 0.255], ["O", 0.1722, 0.9268, 0.6651], ["O", 0.4644, 0.7658, 0.4684], ["Hf", 0.0098, 0.5834, 0.8734], ["La", 0.4728, 0.6272, 0.021], ["O", 0.6726, 0.134, 0.0814], ["Hf", 0.5282, 0.2345, 0.0597], ["Hf", 0.1251, 0.5162, 0.3589], ["O", 0.1666, 0.2946, 0.0804], ["O", 0.701, 0.0472, 0.4867], ["Hf", 0.2063, 0.4804, 0.0634], ["O", 0.8743, 0.3558, 0.9309], ["O", 0.1392, 0.648, 0.0141], ["O", 0.3073, 0.553, 0.3991], ["Hf", 0.7629, 0.7165, 0.953], ["O", 0.7653, 0.5549, 0.5714], ["O", 0.6842, 0.249, 0.6804], ["Hf", 0.1457, 0.8888, 0.2818], ["La", 0.0148, 0.1975, 0.2745], ["O", 0.9349, 0.8794, 0.552], ["O", 0.3647, 0.6868, 0.6726], ["La", 0.4594, 0.4191, 0.3101], ["O", 0.1807, 0.1552, 0.5744], ["La", 0.2074, 0.8384, 0.9178], ["Hf", 0.2742, 0.1458, 0.0749], ["La", 0.0914, 0.3438, 0.6243], ["O", 0.5591, 0.4559, 0.729], ["Hf", 0.8066, 0.4484, 0.4272], ["O", 0.9757, 0.8188, 0.3125], ["O", 0.1022, 0.4392, 0.9207], ["O", 0.0805, 0.8578, 0.1066], ["O", 0.7113, 0.8266, 0.38], ["Hf", 0.8632, 0.928, 0.3945], ["Hf", 0.3261, 0.8523, 0.6049], ["La", 0.5941, 0.654, 0.6391], ["La", 0.7829, 0.4287, 0.1099], ["O", 0.8308, 0.6322, 0.8131], ["Hf", 0.6901, 0.719, 0.2291], ["O", 0.1444, 0.5505, 0.55], ["O", 0.9787, 0.4897, 0.7221], ["La", 0.7793, 0.4205, 0.7569], ["La", 0.3074, 0.1255, 0.4022], ["Hf", 0.542, 0.3254, 0.588], ["Hf", 0.8084, 0.1706, 0.5807], ["O", 0.4116, 0.9955, 0.5353], ["O", 0.4861, 0.4914, 0.5204], ["O", 0.6707, 0.3228, 0.453], ["O", 0.597, 0.861, 0.6446], ["O", 0.2071, 0.0443, 0.9468], ["O", 0.1067, 0.2267, 0.7999], ["O", 0.7281, 0.5581, 0.3016], ["O", 0.3403, 0.4968, 0.9328], ["O", 0.2405, 0.8171, 0.4462], ["O", 0.4045, 0.8179, 0.0021], ["La", 0.6775, 0.1672, 0.3002], ["Hf", 0.0325, 0.2738, 0.9474], ["O", 0.9285, 0.106, 0.6848], ["O", 0.1982, 0.0689, 0.2154], ["La", 0.9698, 0.6706, 0.6012], ["O", 0.8487, 0.3286, 0.2849], ["O", 0.8851, 0.3318, 0.5583], ["O", 0.1061, 0.01, 0.4039], ["O", 0.3423, 0.5304, 0.1701], ["O", 0.1613, 0.6928, 0.2735], ["O", 0.9597, 0.5454, 0.4158], ["O", 0.9203, 0.1063, 0.4519], ["O", 0.3743, 0.2398, 0.9398], ["O", 0.608, 0.339, 0.1882], ["O", 0.1442, 0.3418, 0.3822], ["O", 0.5239, 0.9978, 0.309], ["O", 0.371, 0.9193, 0.7735], ["O", 0.8382, 0.7729, 0.1344], ["O", 0.9669, 0.1598, 0.0691], ["O", 0.5997, 0.7105, 0.8616], ["O", 0.6325, 0.8533, 0.0982], ["Hf", 0.5685, 0.922, 0.4754], ["Hf", 0.348, 0.7168, 0.3333], ["O", 0.7736, 0.8827, 0.8986], ["O", 0.4415, 0.2638, 0.4503], ["O", 0.0753, 0.7179, 0.7858], ["O", 0.0654, 0.5056, 0.1865], ["Hf", 0.0141, 0.6969, 0.1499], ["O", 0.5051, 0.7142, 0.2341], ["Hf", 0.3201, 0.543, 0.5854], ["Hf", 0.4753, 0.9121, 0.1511], ["La", 0.8379, 0.9968, 0.0566], ["Hf", 0.4296, 0.3767, 0.8339], ["O", 0.4485, 0.2362, 0.7124], ["O", 0.4427, 0.0571, 0.0572], ["O", 0.3196, 0.8632, 0.2302], ["O", 0.573, 0.3686, 0.9502], ["Hf", 0.0492, 0.0227, 0.5786], ["O", 0.3949, 0.2433, 0.1897], ["O", 0.6727, 0.607, 0.0749], ["La", 0.2845, 0.1164, 0.7601], ["La", 0.5612, 0.9113, 0.8467], ["O", 0.2982, 0.4118, 0.6944]]}, "structure_after_r2scan": {"lattice_angstrom": [[11.254, -0.036, 0.312], [-0.036, 11.188, 0.003], [0.312, 0.003, 11.427]], "sites_fractional": [["O", 0.9035, 0.6074, 0.0249], ["O", 0.8202, 0.0422, 0.2614], ["O", 0.1758, 0.929, 0.6798], ["O", 0.4677, 0.7752, 0.4805], ["Hf", 0.0014, 0.5729, 0.8698], ["La", 0.4638, 0.6295, 0.0338], ["O", 0.6713, 0.1437, 0.079], ["Hf", 0.5266, 0.2375, 0.0542], ["Hf", 0.1364, 0.5241, 0.3515], ["O", 0.1592, 0.2942, 0.0769], ["O", 0.7118, 0.052, 0.4848], ["Hf", 0.1984, 0.4809, 0.055], ["O", 0.8749, 0.3582, 0.9337], ["O", 0.1312, 0.6466, 0.0104], ["O", 0.3135, 0.5597, 0.3932], ["Hf", 0.7574, 0.7203, 0.9577], ["O", 0.7695, 0.5513, 0.5685], ["O", 0.7002, 0.2553, 0.6671], ["Hf", 0.138, 0.8974, 0.2617], ["La", 0.0149, 0.2235, 0.2683], ["O", 0.933, 0.875, 0.5503], ["O", 0.3846, 0.6767, 0.6897], ["La", 0.4222, 0.401, 0.3084], ["O", 0.1878, 0.1498, 0.5645], ["La", 0.2018, 0.8343, 0.9147], ["Hf", 0.2699, 0.1463, 0.0693], ["La", 0.0931, 0.3329, 0.626], ["O", 0.5605, 0.4589, 0.7217], ["Hf", 0.8167, 0.4607, 0.4183], ["O", 0.9708, 0.8285, 0.3028], ["O", 0.1035, 0.435, 0.9133], ["O", 0.0753, 0.8565, 0.0957], ["O", 0.7033, 0.8258, 0.3857], ["Hf", 0.8574, 0.931, 0.3979], ["Hf", 0.3357, 0.843, 0.6269], ["La", 0.5973, 0.6573, 0.6399], ["La", 0.7719, 0.433, 0.1087], ["O", 0.8237, 0.6266, 0.8211], ["Hf", 0.6808, 0.7237, 0.234], ["O", 0.1411, 0.5241, 0.5406], ["O", 0.9683, 0.4775, 0.7218], ["La", 0.762, 0.4164, 0.7754], ["La", 0.3156, 0.1032, 0.3941], ["Hf", 0.5485, 0.3262, 0.5777], ["Hf", 0.8239, 0.186, 0.5532], ["O", 0.4067, 0.9937, 0.5477], ["O", 0.4771, 0.4845, 0.5177], ["O", 0.6913, 0.3213, 0.4536], ["O", 0.597, 0.8708, 0.6492], ["O", 0.2086, 0.0423, 0.9479], ["O", 0.1087, 0.2147, 0.8021], ["O", 0.7382, 0.5685, 0.2966], ["O", 0.3414, 0.5043, 0.9302], ["O", 0.2428, 0.7384, 0.5197], ["O", 0.3823, 0.8173, 0.0345], ["La", 0.6618, 0.1758, 0.3], ["Hf", 0.0303, 0.2706, 0.9459], ["O", 0.9402, 0.1306, 0.6598], ["O", 0.176, 0.0743, 0.2126], ["La", 0.9788, 0.6643, 0.5978], ["O", 0.844, 0.3391, 0.2682], ["O", 0.9209, 0.3302, 0.5015], ["O", 0.1477, 0.9604, 0.4245], ["O", 0.3267, 0.5116, 0.165], ["O", 0.1728, 0.71, 0.278], ["O", 0.9668, 0.5644, 0.4053], ["O", 0.9497, 0.0893, 0.435], ["O", 0.3726, 0.2446, 0.9399], ["O", 0.5873, 0.3484, 0.1824], ["O", 0.1725, 0.3499, 0.3503], ["O", 0.525, 0.0029, 0.3168], ["O", 0.3732, 0.9112, 0.79], ["O", 0.8312, 0.7773, 0.136], ["O", 0.9627, 0.1614, 0.0712], ["O", 0.5972, 0.7176, 0.8722], ["O", 0.6265, 0.8572, 0.1009], ["Hf", 0.5709, 0.9311, 0.4828], ["Hf", 0.3429, 0.7335, 0.3591], ["O", 0.7752, 0.8876, 0.9032], ["O", 0.4676, 0.2425, 0.4431], ["O", 0.0762, 0.7034, 0.7802], ["O", 0.062, 0.5159, 0.1875], ["Hf", 0.004, 0.6954, 0.1481], ["O", 0.4933, 0.7204, 0.2445], ["Hf", 0.3148, 0.5542, 0.5837], ["Hf", 0.4694, 0.9164, 0.1564], ["La", 0.8333, 0.9994, 0.0668], ["Hf", 0.4265, 0.3822, 0.8267], ["O", 0.4535, 0.2394, 0.7078], ["O", 0.4457, 0.0542, 0.0487], ["O", 0.322, 0.8944, 0.2747], ["O", 0.5775, 0.368, 0.937], ["Hf", 0.0583, 0.0116, 0.5751], ["O", 0.3879, 0.2239, 0.1894], ["O", 0.662, 0.6128, 0.0815], ["La", 0.2875, 0.1123, 0.7535], ["La", 0.567, 0.9177, 0.8534], ["O", 0.2966, 0.4199, 0.6963]]}, "run_times": ["r²SCAN and HSE06 on the channel's crystal in our DFT code (8 atoms): 44 s on 16 vCPUs (Intel Xeon).", "melt, quench and vibrations of the glass with PET-MAD, 6 runs (98 atoms): 1,473 to 1,861 s each on 4 vCPUs (AMD EPYC).", "r²SCAN relaxation of the glass in our DFT code, 6 runs (98 atoms): 194 to 507 s each on 16 vCPUs (AMD EPYC, Intel Xeon).", "levels of the glass in our DFT code, once with HSE06 and twice with dielectric-dependent PBE0, 6 runs (98 atoms): 481 to 1,260 s each on 16 vCPUs (AMD EPYC, Intel Xeon).", "melt and quench of the insulator on the channel with PET-MAD, 10 runs (216 atoms): 519 to 1,538 s each on 16 vCPUs (AMD EPYC, Intel Xeon).", "r²SCAN relaxation of the stack in our DFT code, 10 runs (216 atoms): 278 to 706 s each on 16 vCPUs (AMD EPYC, Intel Xeon)."]}